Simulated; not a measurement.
{"formula": "MoNi12Al3", "space_group": "P4/mmm", "property": "magnetic ground state among collinear orders", "method": {"name": "r²SCAN", "program": "dft", "known_error": "On metals of V to Ni other than oxides and halides in our tests, it told rightly whether a magnet has a net moment or is an antiferromagnet in 82 of 96, made strong magnets' net moments 14% too large on average, and gave moments to 13 of 22 that have no magnetic order. Its competing phases and elements may have used any of our builds. Put on one zero, their energies agreed within 0.13 meV per atom in nine of ten, but about one magnetic run in fifty ended in another state."}, "notes": ["The moments are spins alone, and a site's is that within a sphere whose radius is about 0.4 of its atom's shortest bond.", "A label such as Ni2 counts that element's sites, in the structure's order.", "Moments that are too large can reverse the polarisation's sign, as they do in iron.", "In our tests r²SCAN made most magnetic metals' net moments too large, a few by over half. A weak moment can be several times too large, and even a large one may not be real."], "caution": "Some of these results are doubtful; see the notes after them.", "structure": {"cell": {"a": 3.547, "c": 14.119}, "sites": [["Mo", "1a", 0, 0, 0], ["Ni", "1c", 0.5, 0.5, 0], ["Ni", "1d", 0.5, 0.5, 0.5], ["Ni", "2h", 0.5, 0.5, 0.2511], ["Ni", "4i", 0, 0.5, 0.1259], ["Ni", "4i", 0, 0.5, 0.3768], ["Al", "1b", 0, 0, 0.5], ["Al", "2g", 0, 0, 0.256]], "relaxed_in": "r²SCAN", "starting_structure": "a calculated one from the Alexandria database"}, "values": {"magnetic_order": "ferromagnetic", "kind_of_order_is_decided_in_this_method": false, "net_moment_μB_per_formula_unit": 1.18, "magnetisation_T": 0.077, "site_moments_μB": {"Mo": -0.03, "Ni2": 0.42, "Ni3": 0.05, "Ni5": 0.26}, "spin_polarisation_at_fermi_level_percent": -47, "list_of_orders": [{"order": "parallel spins", "energy_meV_per_magnetic_atom": 0}, {"order": "spins opposed in all of the Ni5–Ni5 pairs at 10.64 Å", "energy_meV_per_magnetic_atom": 0.0}, {"order": "no moments", "energy_meV_per_magnetic_atom": 14.1}]}, "ground_state": {"method": "r²SCAN", "program": "dft", "energy_above_hull_meV_per_atom": 0}, "notes_on_the_results": {"notes": ["By their coarse meshes of k-points, the list's energies can be several meV off.", "The polarisation is averaged over about 0.1 eV, and is negative since it favours the minority spin.", "The magnetic order is undecided, since the lowest states are too close to rank with confidence. One of them has opposed spins and no net moment, and the values are for another. DFT often gives a metal weak moments that the real one lacks, so this one's may not be real.", "This is the lowest state found from 16 collinear starts. The list's distances and energies, per magnetic atom, are from rougher runs with fewer k-points, on the structure relaxed from parallel spins. With the full k-points, and relaxed only where that promised a gain, the best other state lies 0.1 meV per magnetic atom higher. The atoms that count as magnetic here are 5/12 of the Ni."]}}